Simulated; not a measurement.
{"material": "amorphous Ba₀.₇Al₀.₃O₁.₁₅ on 4H-SiC", "family": "amorphous insulators on GaN and silicon carbide", "design": {"channel": "4H-SiC", "host": "Ba", "guest": "Al", "share": 0.3, "nitrogen": 0}, "what": "one cell of amorphous Ba₀.₇Al₀.₃O₁.₁₅", "formula": "Al14Ba32O53", "method": "Quenched from the melt with the learned potential PET-MAD, which also gave the vibrations, and relaxed with its cell in r²SCAN (our DFT code). The gap with vibrations is from one snapshot, so its difference from the gap at rest is noisy. A gap is at Γ. It passes over one filled level for every 20 anions, and up to as many empty ones that are spread over fewer than ten atoms. The number of empty levels that are passed over is 0 in r²SCAN, 0 in HSE06, and in dielectric-dependent PBE0 0 at rest and 1 in the snapshot. So those four gaps may not all end on the same level. With no empty level passed over in each, and the same filled ones, the gaps would be 2.54, 3.46, 4.67 and 4.38 eV. Our DFT code is version 0.2.0, and VASP is version 6.6.1, in our patched build r10. PET-MAD gives forces in two ways, as the gradient of its energy and by a quicker direct prediction, which needn't agree with it. This cell was quenched with the gradient, and the glasses in the method's own check against measurements with the direct forces. The optical permittivity is from r²SCAN in VASP.", "check_against_measurements": {"summary": "Barriers for holes were compared with 18 photoemission values from three groups, mostly of simple oxides on GaN. A change of insulator within one group's values was 0.63 eV off, against 1.03 eV for predicting no change, but among the metal oxides alone it was hardly better than predicting no change. Barriers for electrons failed the same check (1.6 eV off, no better than no change), and oxynitrides, the interface's own dipole and the other properties are unchecked.", "properties": {"barrier for holes": {"bar": "missed, with an error in a change of 0.63 eV, where 0.5 was allowed and predicting no change gives 1.03", "least_change_taken_as_resolved": "0.65 eV"}}, "failed": {"barrier for electrons": "an error in a change of 1.63 eV, against a bar of 0.50 and 1.60 for predicting no change"}}, "known_limit": "Against 12 measured cases on GaN and SiC, ten of this method's conduction edges were within about 0.8 eV, as often high as low. MgO's was about 3 eV too low, and that of an oxide of Al and Ti 1.5 eV too high. So a change in the barrier for electrons between insulators was no better than predicting none.", "caveats": ["By our own rule, a cell is partly crystallised if its cations' strongest Bragg peak is over half a perfect crystal's. Glassy ones have 0.15 to 0.4 of it, and some lie between.", "The hybrid's gaps of these glasses can miss those of real films by about 2 eV either way. Silica's is 9.9 eV against a measured 8.9 (Afanas'ev and Stesmans, 2000), and MgO's barriers on GaN are 2.3 eV for holes and 0.1 for electrons, against a measured 1.2 and 2.8 (Supardan and colleagues, 2019)."], "quench_ps": 13.8, "partly_crystallised": false, "density_g_cm3": 4.711, "optical_permittivity_zz": 3.229, "gap_ev": {"r2scan": 2.543, "hse06": 3.459, "dielectric_dependent_pbe0": 4.672, "dielectric_dependent_pbe0_with_vibrations": null}, "cations": {"Al": {"anions_around": 4.0, "median_bond_angstrom": 1.773}, "Ba": {"anions_around": 5.719, "median_bond_angstrom": 2.723}}, "largest_force_left_ev_angstrom": 0.021, "structure_from_learned_potential": {"lattice_angstrom": [[12.6, 0.0, 0.0], [0.0, 12.6, 0.0], [0.0, 0.0, 12.6]], "sites_fractional": [["O", 0.6275, 0.2612, 0.6015], ["Al", 0.1738, 0.7912, 0.4019], ["Ba", 0.909, 0.8676, 0.2884], ["Al", 0.8458, 0.1849, 0.3439], ["Ba", 0.3213, 0.7533, 0.1643], ["O", 0.9317, 0.6499, 0.9429], ["Ba", 0.5828, 0.3158, 0.793], ["Al", 0.1682, 0.9654, 0.194], ["Al", 0.3104, 0.1423, 0.5874], ["Ba", 0.6437, 0.0791, 0.1926], ["O", 0.0894, 0.4233, 0.3716], ["O", 0.1972, 0.8652, 0.2876], ["Ba", 0.345, 0.0375, 0.0263], ["Ba", 0.7373, 0.4228, 0.5314], ["O", 0.042, 0.0102, 0.2302], ["O", 0.275, 0.049, 0.685], ["O", 0.8461, 0.2059, 0.2041], ["O", 0.52, 0.7475, 0.6414], ["Ba", 0.0353, 0.5897, 0.4944], ["O", 0.2003, 0.9075, 0.0711], ["Ba", 0.6922, 0.3694, 0.2282], ["Al", 0.5183, 0.593, 0.057], ["O", 0.8406, 0.596, 0.5885], ["O", 0.6662, 0.9236, 0.0484], ["O", 0.2956, 0.2306, 0.944], ["Ba", 0.0819, 0.7867, 0.9374], ["O", 0.2364, 0.1376, 0.467], ["Ba", 0.6348, 0.7814, 0.2461], ["O", 0.0517, 0.7081, 0.7187], ["Ba", 0.064, 0.2114, 0.2187], ["O", 0.7569, 0.8475, 0.4449], ["O", 0.5197, 0.2337, 0.205], ["Ba", 0.9524, 0.5738, 0.1179], ["O", 0.8084, 0.4444, 0.0626], ["Ba", 0.4513, 0.9287, 0.7065], ["O", 0.8799, 0.1185, 0.8144], ["O", 0.8326, 0.732, 0.1671], ["Al", 0.2435, 0.5677, 0.9893], ["Ba", 0.351, 0.2304, 0.3052], ["Ba", 0.4509, 0.6488, 0.7995], ["O", 0.1407, 0.5099, 0.6616], ["Ba", 0.1434, 0.142, 0.8247], ["Ba", 0.6481, 0.6891, 0.515], ["O", 0.3934, 0.4659, 0.3653], ["Ba", 0.9218, 0.5395, 0.7812], ["O", 0.2718, 0.8454, 0.4869], ["Al", 0.6953, 0.9735, 0.4343], ["O", 0.6133, 0.4997, 0.3986], ["O", 0.7727, 0.2875, 0.4013], ["Al", 0.5029, 0.5427, 0.3213], ["O", 0.2096, 0.6095, 0.8617], ["O", 0.6492, 0.3051, 0.9936], ["Ba", 0.3853, 0.9654, 0.37], ["O", 0.4888, 0.681, 0.3461], ["O", 0.1973, 0.6573, 0.3811], ["O", 0.4455, 0.1263, 0.5431], ["O", 0.6003, 0.5248, 0.967], ["O", 0.6619, 0.0353, 0.556], ["O", 0.2228, 0.4327, 0.9844], ["Al", 0.5379, 0.8674, 0.0303], ["O", 0.0756, 0.2528, 0.0079], ["O", 0.2774, 0.7086, 0.689], ["O", 0.5539, 0.7275, 0.0545], ["O", 0.9673, 0.1857, 0.418], ["O", 0.7908, 0.056, 0.3692], ["Ba", 0.3596, 0.6565, 0.5148], ["Ba", 0.11, 0.3107, 0.5167], ["Ba", 0.076, 0.0226, 0.4457], ["Ba", 0.7667, 0.7476, 0.9762], ["O", 0.5884, 0.9595, 0.3471], ["Al", 0.205, 0.3026, 0.0257], ["Ba", 0.4536, 0.3651, 0.5352], ["O", 0.7613, 0.4182, 0.8357], ["Al", 0.7089, 0.4332, 0.9654], ["O", 0.5264, 0.528, 0.1814], ["Al", 0.572, 0.1322, 0.6055], ["O", 0.489, 0.8979, 0.9042], ["Al", 0.9369, 0.9935, 0.7798], ["Ba", 0.2784, 0.403, 0.781], ["O", 0.1704, 0.635, 0.0856], ["Ba", 0.8297, 0.1491, 0.5947], ["O", 0.4557, 0.4629, 0.7087], ["Ba", 0.8839, 0.8033, 0.6185], ["O", 0.8409, 0.893, 0.8051], ["O", 0.246, 0.3066, 0.1596], ["O", 0.4612, 0.9117, 0.1386], ["O", 0.5612, 0.1051, 0.742], ["Ba", 0.455, 0.3463, 0.0582], ["O", 0.3834, 0.5866, 0.0146], ["O", 0.2867, 0.2735, 0.6305], ["O", 0.0437, 0.8082, 0.4548], ["Ba", 0.2234, 0.499, 0.2544], ["Ba", 0.1623, 0.8775, 0.6593], ["Al", 0.1686, 0.6317, 0.7295], ["O", 0.0625, 0.9673, 0.8357], ["Ba", 0.6924, 0.0183, 0.8645], ["O", 0.2626, 0.0678, 0.218], ["O", 0.9641, 0.0001, 0.6378], ["Ba", 0.8731, 0.249, 0.9904]]}, "structure_after_r2scan": {"lattice_angstrom": [[12.398, 0.008, -0.143], [0.008, 12.889, -0.217], [-0.143, -0.217, 12.402]], "sites_fractional": [["O", 0.6326, 0.2531, 0.6065], ["Al", 0.1877, 0.7996, 0.409], ["Ba", 0.9111, 0.8646, 0.2976], ["Al", 0.8458, 0.1781, 0.3469], ["Ba", 0.3167, 0.7541, 0.1671], ["O", 0.9264, 0.6483, 0.9442], ["Ba", 0.5811, 0.3176, 0.7943], ["Al", 0.1635, 0.9623, 0.1955], ["Al", 0.3091, 0.1512, 0.579], ["Ba", 0.6434, 0.07, 0.1888], ["O", 0.0834, 0.4414, 0.3753], ["O", 0.2034, 0.8777, 0.2981], ["Ba", 0.3262, 0.0303, 0.0153], ["Ba", 0.7446, 0.4165, 0.5405], ["O", 0.0347, 0.0028, 0.2307], ["O", 0.2626, 0.0568, 0.6648], ["O", 0.8368, 0.1927, 0.2048], ["O", 0.5316, 0.7487, 0.649], ["Ba", 0.0389, 0.6009, 0.4928], ["O", 0.194, 0.8944, 0.0754], ["Ba", 0.6969, 0.3609, 0.2285], ["Al", 0.5185, 0.5888, 0.0578], ["O", 0.8461, 0.5937, 0.5902], ["O", 0.6562, 0.9131, 0.0377], ["O", 0.2911, 0.2415, 0.9371], ["Ba", 0.0689, 0.792, 0.9365], ["O", 0.2359, 0.1543, 0.4543], ["Ba", 0.6307, 0.7797, 0.2473], ["O", 0.0546, 0.712, 0.7244], ["Ba", 0.0604, 0.1977, 0.2089], ["O", 0.7573, 0.8449, 0.4476], ["O", 0.5201, 0.2235, 0.1992], ["Ba", 0.9543, 0.5779, 0.1236], ["O", 0.8153, 0.444, 0.0713], ["Ba", 0.4448, 0.9243, 0.6873], ["O", 0.8726, 0.1134, 0.8157], ["O", 0.8264, 0.7319, 0.1715], ["Al", 0.2379, 0.5632, 0.9899], ["Ba", 0.3475, 0.2315, 0.2964], ["Ba", 0.4532, 0.6606, 0.8088], ["O", 0.1427, 0.5164, 0.6606], ["Ba", 0.142, 0.1545, 0.8084], ["Ba", 0.6579, 0.6813, 0.5173], ["O", 0.3977, 0.4633, 0.3589], ["Ba", 0.9311, 0.5369, 0.7825], ["O", 0.2929, 0.8507, 0.4951], ["Al", 0.6973, 0.9694, 0.4391], ["O", 0.6191, 0.4895, 0.4045], ["O", 0.7745, 0.2801, 0.4077], ["Al", 0.5115, 0.5368, 0.3221], ["O", 0.2177, 0.6149, 0.8635], ["O", 0.6427, 0.3242, 0.9957], ["Ba", 0.388, 0.9769, 0.3674], ["O", 0.5022, 0.6713, 0.3542], ["O", 0.2088, 0.6694, 0.3756], ["O", 0.4451, 0.1276, 0.5378], ["O", 0.6174, 0.5448, 0.9668], ["O", 0.6594, 0.0289, 0.5639], ["O", 0.1936, 0.4356, 0.9763], ["Al", 0.5233, 0.8629, 0.0248], ["O", 0.0685, 0.2462, 0.9992], ["O", 0.2807, 0.7123, 0.6891], ["O", 0.5307, 0.7259, 0.0558], ["O", 0.9741, 0.1867, 0.415], ["O", 0.7957, 0.0522, 0.382], ["Ba", 0.3688, 0.6553, 0.5168], ["Ba", 0.1071, 0.3212, 0.5114], ["Ba", 0.0809, 0.0287, 0.4531], ["Ba", 0.7543, 0.7353, 0.9771], ["O", 0.5908, 0.9568, 0.3453], ["Al", 0.1939, 0.3079, 0.0187], ["Ba", 0.4599, 0.3639, 0.5292], ["O", 0.7701, 0.4137, 0.8397], ["Al", 0.7147, 0.4418, 0.9692], ["O", 0.5372, 0.5252, 0.1809], ["Al", 0.5708, 0.1297, 0.6097], ["O", 0.4705, 0.8835, 0.8946], ["Al", 0.9428, 0.9952, 0.7867], ["Ba", 0.2851, 0.4123, 0.7796], ["O", 0.1709, 0.633, 0.0904], ["Ba", 0.83, 0.1457, 0.5986], ["O", 0.4631, 0.4682, 0.7006], ["Ba", 0.8884, 0.8036, 0.6246], ["O", 0.8561, 0.8894, 0.8133], ["O", 0.2374, 0.3128, 0.155], ["O", 0.4505, 0.9176, 0.1326], ["O", 0.5534, 0.1049, 0.7464], ["Ba", 0.4492, 0.3432, 0.0603], ["O", 0.3827, 0.5611, 0.0148], ["O", 0.2893, 0.2787, 0.6308], ["O", 0.0578, 0.8154, 0.4659], ["Ba", 0.2221, 0.5007, 0.2533], ["Ba", 0.1643, 0.8797, 0.6646], ["Al", 0.1732, 0.6371, 0.7311], ["O", 0.0742, 0.9789, 0.8424], ["Ba", 0.6871, 0.9989, 0.8539], ["O", 0.2509, 0.0712, 0.207], ["O", 0.9673, 0.9976, 0.643], ["Ba", 0.8645, 0.2489, 0.9827]]}, "notes_on_the_results": {"why_null": "Values of dielectric_dependent_pbe0_with_vibrations that aren't known to be sound are left out."}, "run_times": ["r²SCAN and HSE06 on the channel's crystal in our DFT code (8 atoms): 8 s on 16 vCPUs (Intel Xeon).", "melt and quench of the insulator on the channel with PET-MAD, 10 runs (266 atoms): 918 to 1,415 s each on 16 vCPUs (AMD EPYC).", "r²SCAN relaxation of the stack in our DFT code, 10 runs (362 atoms): 272 to 415 s each on 16 vCPUs (AMD EPYC).", "melt, quench and vibrations of the glass with PET-MAD, on its energy's gradient, 6 runs (99 atoms): 2,522 to 2,604 s each on 4 vCPUs (AMD EPYC).", "r²SCAN relaxation of the glass in our DFT code, 6 runs (99 atoms): 141 to 354 s each on 16 vCPUs (AMD EPYC, Intel Xeon).", "levels of the glass in our DFT code, once with HSE06 and twice with dielectric-dependent PBE0, 6 runs (99 atoms): 276 to 429 s each on 16 vCPUs (AMD EPYC, Intel Xeon)."]}